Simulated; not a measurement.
{"formula": "C2H2F3KO4S", "space_group": "P2_1/c", "property": "refractive index and optical absorption", "method": {"name": "r²SCAN+rVV10 by independent particles, moved to HSE06's gap, without excitons, local fields, phonons or spin–orbit coupling", "program": "dft", "known_error": "In our tests on 54 crystals with direct gaps over 1.2 eV, it missed the refractive index measured below the gap by 3% on average, while Abbe numbers were about a quarter too high, and absorption near the edge was often only half the measured."}, "notes": ["Local fields would lower the index and the absorption most for light polarised perpendicular to its layers. In our tests on four layered semiconductors, that index less the one within the layers was 0.2 to 0.6 too high, so a large birefringence may be half the real one, and a small one many times too small or of the wrong sign.", "The onsets share the error of HSE06's gap. In our tests on 19 crystals other than halides to which it gave over 6 eV, HSE06 missed the measured gap, mostly an edge of absorption, by 0.65 eV on average, and was usually too narrow.", "The remaining notes are on the crystal's structure and ground state.", "The gap in r²SCAN+rVV10 is typically 20 to 30% too narrow, by our tests."], "values": {"refractive_index_at_long_wavelengths": 1.45, "electronic_permittivity": 2.11, "refractive_index_at_589_nm": 1.46, "refractive_index_at_589_nm_by_polarisation": {"at 35° from a": 1.45, "along b": 1.45, "at 18° from c": 1.47}, "birefringence_at_long_wavelengths": 0.024, "birefringence_at_589_nm": 0.025, "abbe_number": 92, "onset_of_direct_absorption_at_1_per_μm_eV": 8.68, "onset_above_band_gap_eV": 0.94, "onset_of_direct_absorption_at_10_per_μm_eV": 9.63, "direct_absorption_at_589_nm_per_μm": 0, "efficiency_of_an_ideal_solar_cell_0.5_μm_thick_by_direct_absorption_percent": 0.0}, "structure": {"cell": {"a": 11.562, "b": 6.97, "c": 8.917, "beta": 107.25}, "sites": [["K", "4e", 0.0681, 0.1679, 0.2109], ["H", "4e", 0.261, 0.6359, 0.466], ["H", "4e", 0.4049, 0.7477, 0.543], ["C", "4e", 0.3331, 0.6698, 0.5729], ["C", "4e", 0.3836, 0.0163, 0.1518], ["O", "4e", 0.076, 0.6851, 0.5931], ["O", "4e", 0.1444, 0.5273, 0.2478], ["O", "4e", 0.1418, 0.5411, 0.9724], ["O", "4e", 0.2909, 0.7191, 0.1809], ["S", "4e", 0.153, 0.6447, 0.117], ["F", "4e", 0.2993, 0.1191, 0.1949], ["F", "4e", 0.4225, 0.1262, 0.0532], ["F", "4e", 0.4763, -0.0107, 0.2823]], "relaxed_in": "r²SCAN+rVV10", "starting_structure": "a measured one from the Crystallography Open Database"}, "ground_state": {"method": "r²SCAN+rVV10", "program": "dft", "energy_above_hull_meV_per_atom": 221, "magnetic_order": "none"}, "notes_on_the_results": {"notes": ["Every transition is moved up by 1.24 eV, which makes the least direct gap 7.77 eV, as in HSE06. That is also its band gap, to within 0.02 eV.", "The transition across r²SCAN+rVV10's least direct gap, at Γ, is forbidden or nearly so: its Kane energy 2|p|²/m is under 0.01 eV. The first transition at that point whose mean Kane energy is 1 eV or more lies 1.97 eV higher.", "Direct absorption that is under 1 per μm, but can still matter in a thick piece, begins at the least direct gap of 7.77 eV.", "Some polarisation reaches 1 per μm at 8.63 eV, and at 8.94 eV all of them do, a spread of 0.31 eV. The first polarisation lies at 28° from a and the last at 52° from a, 80° apart.", "Up to 15 eV, the mean ε₂, smoothed by 0.1 eV, has peaks of 2.0 at 11.4 eV, 2.1 at 12.4 eV and 2.0 at 14.6 eV.", "The remaining notes are on the crystal's structure and ground state.", "Its volume ends 5% smaller than in the measured structure from which it began. The calculation leaves out thermal and zero-point expansion."]}, "run_times": {"this_property": ["HSE06 single point with band energies (52 atoms, 8 k-points, bands at 5 k-points): 34 s on 16 vCPUs (AMD EPYC).", "r²SCAN+rVV10 single point with independent-particle optics (52 atoms, 24 k-points, 310 bands, k·p interpolation between the k-points): 61 s on 16 vCPUs (AMD EPYC).", "r²SCAN+rVV10 single point with independent-particle optics (52 atoms, 24 k-points, 1 k-point for the optics, 112 empty bands): 41 s on 16 vCPUs (AMD EPYC).", "Together these used 36 vCPU-minutes."]}}